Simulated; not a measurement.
{"material": "amorphous SiO₂/largely crystalline HfO₂ with an oxide layer of 75% Sr and 25% Te", "family": "dipole layers between amorphous silica and largely crystalline hafnia", "design": {"dopant": "Te", "codopant": "Sr", "share": 75}, "added_cations_1e14_per_cm2": {"Sr": 5.44, "Te": 1.81}, "method": "Learned potentials made this structure. NEP89 quenched the two films, and PET-MAD relaxed them, and then, with every mass set to 25 u, melted the middle of the stack at 5000 K, held it at 3200 K for 4.5 ps, cooled it to 1400 K in 9 ps and then to 100 K, and relaxed it. r²SCAN at 500 eV (PAW, Γ point, dipole correction) then relaxed it for up to 12 steps, towards 0.12 eV/Å. Atoms tagged 0 stayed where the potentials put them, and those tagged 2 moved as one body. The undoped stacks' and crystalline oxides' values were calculated beforehand in the DFT code, with the same PAW files. A threshold shift is the vacuum step of a blank, which is the same stack with a layer of HfO₂, less this stack's.", "check_against_measurements": "This method missed its check: for six elements, differences between mean shifts were 0.32 V off, where 0.25 was allowed and predicting no change gives 0.44. That supports a large change's direction, and not its size. The other quantities are unchecked. Measured with Sr alone, in other stacks: the most negative of five caps of unknown dose (Kirsch et al., Applied Physics Letters, 2008), whose shifts were 0.25 to 0.6 V in size (Sivasubramani et al., VLSI Symposium 2007). No measured shift was compared for Te.", "limits": "There is no silicon channel, gate metal or fixed charge, and the layer was put at the interface by hand. The potentials have no explicit long-range electrostatics. PET-MAD's energies favour large dipoles more than r²SCAN's do, so it probably exaggerates differences between layers. The slab's free faces can set its gap. The melt's height is fixed by an assumed volume for each oxide, which the added thickness mostly repeats.", "note": "This is one small glass. Its step scatters from glass to glass by 0.6 to 1.2 V, depending on the layer, so only the mean of many is a prediction. A state's shares are as the DFT code divides it among the atoms, and another division would give other shares.", "zero_of_the_shifts": "The blank only adds HfO₂ to HfO₂, which should shift nothing, yet its vacuum step lies 0.26 ± 0.05 V from that of the stack with no layer, for an unknown cause. So the zero of these shifts is unsure by about that much, and those from the blank were mostly more negative than the measured ones.", "threshold_shift_of_all_cells_V": {"mean": -1.175, "standard_error": 0.09, "cells": 128, "mean_from_the_stack_with_no_layer": -0.911}, "r2SCAN": {"vacuum_step_hafnia_less_silica_eV": -0.046, "slab_gap_eV": 3.448, "highest_filled_state_shares": {"O": 0.94, "Si": 0.0, "Hf": 0.04, "Te": 0.01, "Sr": 0.0}, "lowest_empty_state_shares": {"O": 0.45, "Si": 0.03, "Hf": 0.05, "Te": 0.23, "Sr": 0.24}, "threshold_shift_V": -1.644, "largest_force_left_eV_per_angstrom": 0.105, "dopants": {"Sr": {"effective_coordination_number": 5.11, "oxygen_bond_angstrom": 2.493, "share_of_its_oxygens_on_Si": 0.46, "share_of_its_oxygens_on_Hf": 0.62}, "Te": {"effective_coordination_number": 3.39, "oxygen_bond_angstrom": 1.925, "share_of_its_oxygens_on_Si": 0.0, "share_of_its_oxygens_on_Hf": 0.71}}, "Si_O_Si_bridges": 44, "oxygens_on_one_Si": 8, "O_O_bonds": 0}, "structure_from_the_learned_potentials": {"cell_angstrom": [10.5, 10.5, 29.0], "elements": "O O O O O O O O O Si O O Si Si O Si Si Si O O O O O O O Si O O O O O Si O O O O O O O O O O Si Si Si O Si O O O Si O O O Si Si O O Si Si Si O Si O Si Si O O Si O Si Si O Hf O O O O O O O Hf Hf O O O Hf Hf O Hf O O O Hf Hf O Hf O O O Hf O O O O O O Hf O O O O Hf O O Hf O Hf Hf O O O O Hf O Hf O O O O O Hf O Hf Hf O Hf Hf O Hf O Hf O O O O Te Sr O Sr O O O O Sr Sr O Te Sr Sr O O", "tags": "100100010010101110101101110110001101111000110010000000101110111110110000222121121221112121122211111112121211212221111122122112111222221221222122111111111111111111", "positions_angstrom": [[2.331, 2.476, 10.299], [7.977, 2.748, 6.832], [0.426, 9.484, 7.414], [3.44, 9.09, 13.048], [2.584, 2.646, 5.704], [4.185, 0.449, 6.166], [9.515, 9.741, 5.228], [1.541, 5.795, 9.782], [2.039, 4.202, 7.731], [7.746, 1.691, 8.027], [0.414, 9.667, 12.411], [6.371, 1.012, 7.571], [2.282, 1.05, 9.49], [0.568, 9.525, 5.788], [8.196, 2.08, 14.907], [5.273, 4.914, 9.56], [1.562, 5.886, 11.373], [9.56, 9.828, 8.202], [6.346, 10.359, 10.314], [1.297, 8.131, 5.29], [8.606, 6.14, 10.079], [3.696, 0.271, 9.786], [8.597, 4.931, 5.59], [8.751, 8.148, 12.012], [7.574, 2.097, 9.592], [2.347, 2.865, 11.882], [0.085, 3.268, 6.202], [7.703, 5.914, 12.491], [5.674, 6.006, 10.678], [8.351, 9.051, 7.446], [9.152, 0.88, 8.032], [5.559, 10.349, 6.824], [3.858, 2.481, 12.456], [0.014, 6.098, 11.95], [2.138, 6.81, 7.466], [0.949, 0.387, 10.161], [9.629, 9.29, 9.735], [6.472, 1.937, 11.923], [2.153, 4.517, 12.0], [9.245, 4.48, 8.174], [2.243, 1.184, 7.857], [7.773, 6.522, 7.542], [8.946, 6.655, 11.571], [3.98, 7.964, 12.062], [9.147, 3.828, 6.666], [1.614, 5.299, 5.408], [5.26, 3.028, 11.875], [8.038, 7.598, 5.205], [1.598, 0.23, 5.455], [6.657, 4.666, 8.801], [1.607, 3.85, 6.212], [4.051, 5.562, 8.724], [10.165, 6.702, 6.57], [6.602, 9.758, 5.684], [7.337, 1.062, 10.824], [1.216, 6.734, 6.131], [1.241, 2.319, 12.872], [5.262, 7.12, 12.841], [4.953, 9.738, 9.656], [2.69, 1.112, 6.287], [6.094, 5.834, 12.208], [5.695, 4.354, 12.776], [9.65, 6.918, 16.014], [4.547, 8.483, 10.625], [10.214, 10.149, 11.011], [8.066, 5.465, 8.722], [4.935, 3.545, 10.362], [8.823, 0.586, 11.423], [8.619, 6.443, 6.169], [5.19, 9.317, 8.055], [2.451, 5.576, 8.479], [8.099, 9.102, 5.835], [5.453, 4.073, 21.978], [3.984, 7.573, 23.365], [2.688, 2.326, 23.74], [1.561, 4.087, 18.137], [5.13, 9.323, 23.791], [6.813, 5.832, 20.094], [2.558, 7.035, 14.751], [7.983, 4.074, 21.788], [6.036, 2.094, 16.426], [6.57, 5.823, 22.269], [1.319, 2.326, 22.265], [1.565, 2.356, 20.153], [1.544, 5.773, 20.145], [1.579, 7.367, 18.135], [1.32, 9.325, 22.263], [0.335, 5.771, 18.391], [10.381, 2.323, 23.792], [2.79, 0.613, 19.662], [6.871, 0.444, 18.178], [2.689, 9.328, 23.738], [2.687, 5.829, 23.739], [3.983, 0.573, 23.368], [8.226, 4.092, 19.591], [4.078, 2.286, 19.955], [2.9, 4.017, 19.69], [4.316, 0.552, 18.065], [9.175, 0.909, 17.206], [4.267, 7.701, 18.133], [5.418, 9.314, 18.655], [2.734, 7.575, 21.781], [1.606, 9.373, 20.072], [5.128, 5.822, 23.791], [0.641, 2.538, 15.938], [7.938, 5.826, 23.744], [6.834, 2.34, 20.086], [5.494, 2.362, 18.526], [0.203, 4.075, 21.979], [6.81, 9.33, 20.176], [0.204, 7.575, 21.978], [10.382, 9.325, 23.791], [9.234, 7.574, 23.371], [1.624, 0.948, 17.994], [9.348, 2.223, 19.564], [5.495, 5.9, 18.462], [1.708, 10.17, 15.122], [0.242, 2.497, 17.899], [3.982, 4.072, 23.369], [7.984, 0.574, 21.786], [9.272, 9.357, 19.449], [7.94, 2.326, 23.746], [7.985, 7.573, 21.786], [1.619, 8.705, 13.954], [4.292, 3.972, 18.078], [6.571, 2.325, 22.271], [4.078, 9.37, 20.053], [6.788, 4.16, 18.144], [3.115, 4.248, 15.116], [2.733, 0.575, 21.782], [5.455, 0.575, 21.978], [9.236, 0.573, 23.369], [0.205, 0.574, 21.974], [1.319, 5.826, 22.265], [2.831, 7.62, 19.666], [5.13, 2.324, 23.795], [6.571, 9.324, 22.268], [8.275, 0.542, 19.705], [5.457, 7.574, 21.977], [9.233, 4.074, 23.372], [7.939, 9.327, 23.743], [8.211, 7.615, 19.573], [2.731, 4.075, 21.784], [10.381, 5.825, 23.793], [8.321, 6.353, 15.298], [9.398, 7.307, 17.608], [3.248, 5.823, 16.122], [7.567, 8.161, 14.018], [9.339, 5.898, 19.81], [10.319, 1.03, 14.183], [5.185, 5.896, 16.196], [6.74, 7.646, 18.201], [0.314, 5.805, 16.187], [2.602, 7.053, 11.832], [7.031, 4.301, 15.634], [2.976, 1.693, 15.992], [9.466, 4.162, 17.948], [7.517, 0.865, 16.196], [0.426, 9.382, 17.582], [0.82, 4.361, 14.368], [10.186, 8.218, 15.126], [4.044, 5.825, 19.831]]}, "structure_after_r2SCAN": {"cell_angstrom": [10.5, 10.5, 29.0], "elements": "O O O O O O O O O Si O O Si Si O Si Si Si O O O O O O O Si O O O O O Si O O O O O O O O O O Si Si Si O Si O O O Si O O O Si Si O O Si Si Si O Si O Si Si O O Si O Si Si O Hf O O O O O O O Hf Hf O O O Hf Hf O Hf O O O Hf Hf O Hf O O O Hf O O O O O O Hf O O O O Hf O O Hf O Hf Hf O O O O Hf O Hf O O O O O Hf O Hf Hf O Hf Hf O Hf O Hf O O O O Te Sr O Sr O O O O Sr Sr O Te Sr Sr O O", "tags": "100100010010101110101101110110001101111000110010000000101110111110110000222121121221112121122211111112121211212221111122122112111222221221222122111111111111111111", "positions_angstrom": [[2.333, 2.515, 10.296], [7.977, 2.748, 6.832], [0.426, 9.484, 7.414], [3.384, 9.223, 12.904], [2.584, 2.646, 5.704], [4.185, 0.449, 6.166], [9.515, 9.741, 5.228], [1.478, 5.796, 9.73], [2.039, 4.202, 7.731], [7.746, 1.691, 8.027], [0.352, 9.807, 12.341], [6.371, 1.012, 7.571], [2.268, 1.096, 9.49], [0.568, 9.525, 5.788], [8.025, 2.501, 14.632], [5.276, 4.933, 9.562], [1.525, 5.951, 11.317], [9.56, 9.828, 8.202], [6.31, 10.42, 10.292], [1.297, 8.131, 5.29], [8.608, 6.153, 10.058], [3.669, 0.296, 9.778], [8.597, 4.931, 5.59], [8.663, 8.224, 11.897], [7.544, 2.157, 9.563], [2.294, 2.938, 11.876], [0.085, 3.268, 6.202], [7.67, 5.951, 12.439], [5.674, 6.045, 10.65], [8.351, 9.051, 7.446], [9.152, 0.88, 8.032], [5.559, 10.349, 6.824], [3.801, 2.563, 12.482], [-0.016, 6.196, 11.908], [2.138, 6.81, 7.466], [0.886, 0.477, 10.089], [9.619, 9.318, 9.729], [6.408, 1.982, 11.915], [2.107, 4.585, 11.94], [9.245, 4.48, 8.174], [2.243, 1.184, 7.857], [7.773, 6.522, 7.542], [8.896, 6.72, 11.546], [3.916, 8.034, 12.0], [9.147, 3.828, 6.666], [1.614, 5.299, 5.408], [5.208, 3.094, 11.895], [8.038, 7.598, 5.205], [1.598, 0.23, 5.455], [6.657, 4.666, 8.801], [1.607, 3.85, 6.212], [4.051, 5.562, 8.724], [10.165, 6.702, 6.57], [6.602, 9.758, 5.684], [7.274, 1.141, 10.799], [1.216, 6.734, 6.131], [1.162, 2.404, 12.832], [5.206, 7.204, 12.78], [4.929, 9.772, 9.641], [2.69, 1.112, 6.287], [6.058, 5.911, 12.19], [5.642, 4.436, 12.762], [9.422, 7.385, 15.741], [4.554, 8.505, 10.574], [10.16, 10.257, 10.96], [8.066, 5.465, 8.722], [4.917, 3.578, 10.368], [8.755, 0.657, 11.376], [8.619, 6.443, 6.169], [5.19, 9.317, 8.055], [2.451, 5.576, 8.479], [8.099, 9.102, 5.835], [5.17, 4.535, 21.651], [3.7, 8.036, 23.038], [2.405, 2.789, 23.413], [1.326, 4.547, 17.82], [4.847, 9.786, 23.464], [6.558, 6.295, 19.766], [2.393, 7.247, 14.513], [7.7, 4.537, 21.461], [5.809, 2.556, 16.097], [6.287, 6.286, 21.941], [1.036, 2.789, 21.938], [1.279, 2.824, 19.787], [1.289, 6.226, 19.819], [1.348, 7.785, 17.801], [1.037, 9.788, 21.936], [0.082, 6.211, 18.092], [10.098, 2.786, 23.465], [2.564, 1.048, 19.354], [6.622, 0.908, 17.845], [2.406, 9.79, 23.41], [2.404, 6.292, 23.412], [3.7, 1.036, 23.041], [7.978, 4.534, 19.292], [3.824, 2.739, 19.641], [2.658, 4.478, 19.376], [4.089, 1.008, 17.748], [8.942, 1.273, 16.868], [4.031, 8.151, 17.809], [5.166, 9.767, 18.327], [2.45, 8.038, 21.453], [1.348, 9.818, 19.733], [4.845, 6.285, 23.463], [0.444, 2.864, 15.739], [7.655, 6.288, 23.417], [6.574, 2.784, 19.767], [5.248, 2.812, 18.217], [-0.08, 4.538, 21.651], [6.539, 9.793, 19.844], [-0.079, 8.038, 21.65], [10.099, 9.787, 23.464], [8.951, 8.037, 23.043], [1.407, 1.348, 17.713], [9.083, 2.641, 19.25], [5.259, 6.364, 18.151], [1.676, 10.456, 15.002], [0.066, 2.919, 17.721], [3.699, 4.535, 23.041], [7.7, 1.037, 21.459], [9.011, 9.799, 19.181], [7.657, 2.789, 23.418], [7.702, 8.036, 21.459], [1.532, 8.98, 13.87], [4.041, 4.412, 17.767], [6.288, 2.788, 21.943], [3.826, 9.82, 19.721], [6.546, 4.6, 17.849], [2.892, 4.531, 14.887], [2.45, 1.038, 21.455], [5.172, 1.038, 21.651], [8.953, 1.036, 23.042], [-0.078, 1.037, 21.647], [1.036, 6.289, 21.937], [2.583, 8.065, 19.337], [4.847, 2.786, 23.468], [6.288, 9.787, 21.941], [8.0, 0.973, 19.405], [5.174, 8.036, 21.65], [8.95, 4.537, 23.045], [7.656, 9.79, 23.416], [7.956, 8.058, 19.278], [2.448, 4.538, 21.457], [10.098, 6.288, 23.466], [8.05, 6.902, 15.057], [9.175, 7.756, 17.334], [3.068, 6.081, 15.897], [7.304, 8.602, 13.732], [9.081, 6.337, 19.509], [10.139, 1.223, 14.189], [4.984, 6.249, 15.9], [6.509, 8.1, 17.873], [0.022, 6.203, 15.869], [2.596, 7.103, 11.682], [6.994, 4.721, 15.44], [2.81, 2.055, 15.712], [9.229, 4.577, 17.654], [7.266, 1.3, 15.889], [0.186, 9.812, 17.38], [0.573, 4.603, 14.195], [10.029, 8.679, 14.907], [3.799, 6.28, 19.505]]}, "run_times": ["melt and quench of 2 cells with the learned potential PET-MAD, 64 runs (162 atoms): 2,706 to 5,179 s each on 4 vCPUs (AMD EPYC, Intel Xeon).", "r²SCAN relaxation, 128 runs (162 atoms): 121 to 1,333 s each on 16 vCPUs (AMD EPYC, Intel Xeon).", "HSE06 single point, 4 runs (162 atoms): 609 to 1,243 s each on 16 vCPUs (AMD EPYC, Intel Xeon)."]}